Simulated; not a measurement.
{"material": "Cu₂Sb with Ag on 8 of 16 Cu sites and Al on 3 of 8 Sb sites", "family": "alloyed compounds of solder joints and wire bonds", "design": {"compound": "Cu2Sb", "pad_additive": "Ag", "pad_percent": 50, "solder_additive": "Al", "solder_percent": 40}, "formula": "Cu8Ag8Sb5Al3", "started_from": "a measured structure of the plain compound (Zeitschrift für Kristallographie 171, 23, 1985; Crystallography Open Database 9008317)", "space_group_of_that_start": "P4/nmm", "method": "r²SCAN, at 0 K, with the cell and atoms relaxed and without spin–orbit coupling", "check_against_measurements": {"summary": "For plain compounds the change of volume passed its check against diffraction, where differences between two missed by 1.6 percentage points (root mean square, 106 crystals), or 2.1 for those of Fe and Co (19). So did an additive's effect on it in alloys without Fe or Co, missing by 0.8 in 10 series. The heat was compared with calorimetry on 52 crystals, and on 11 additions, whose effects it missed by 3.7 kJ for each mole of atoms, against a bar of 2.5, and the energy above rivals is unchecked.", "properties": {"change of volume": {"bar": "missed, with an error in an additive's effect of 1.01 percentage points in alloys with Fe or Co, the only ones that missed, against a bar of 1 and 1.7 for predicting no change", "least_change_taken_as_resolved": "2.2 percentage points"}, "heat of reaction": {"bar": "missed, with an error in a change of 11 kJ for each mole of atoms, against a bar of 8 and 27 for predicting no change", "least_change_taken_as_resolved": "11.1 kJ/mol of atoms"}}}, "warnings": "The compound is in the lowest of the ordered structures that were tried, which isn't always the one that is known, and it may form only when hot or under pressure. Most measured compounds of Cu, Ni, Fe and Co give out more heat than is calculated, so a positive heat needn't mean that one doesn't form. The rivals are the elements and a list of binary compounds, calculated in the same way, with no solid solutions or ternary compounds. Phonons aren't tested.", "volume_change_on_forming_from_the_solid_elements_percent": -4.22, "heat_of_formation_kJ_per_mole_of_atoms": 5.0, "energy_above_its_rivals_kJ_per_mole_of_atoms": 14.41, "rivals_lowest_mixture_by_shares_of_the_atoms": {"Ag": 0.333, "Sb": 0.208, "Cu3Al": 0.278, "Cu9Al4": 0.181}, "largest_move_of_an_atom_on_relaxing_angstrom": 0.7, "largest_strain_of_the_cells_shape_percent": 4.4, "passes_the_test_of_stability": false, "test_of_stability": "On relaxing, no atom moves by over 0.6 Å and the cell's shape strains by at most 12%. The crystal also lies at most 5 kJ for each mole of atoms above its rivals, or, if the compound without additives already lies above its own rivals, at most 5 kJ more than that.", "volume_cubic_angstrom_per_atom": 17.382, "density_g_per_cm3": 8.204, "structure_before_relaxing": {"cell_angstrom": [[8.1674, 0.0, 0.0], [0.0, 8.1674, 0.0], [-4.0837, -4.0837, 6.2302]], "symbols": ["Ag", "Ag", "Ag", "Cu", "Al", "Sb", "Cu", "Cu", "Ag", "Ag", "Al", "Sb", "Cu", "Cu", "Ag", "Ag", "Sb", "Al", "Cu", "Cu", "Cu", "Ag", "Sb", "Sb"], "fractional_positions": [[0.0, 0.0, 0.0], [0.25, 0.25, 0.0], [0.385, 0.135, 0.27], [0.365, 0.615, 0.73], [0.6, 0.35, 0.7], [0.15, 0.4, 0.3], [0.0, 0.5, 0.0], [0.25, 0.75, 0.0], [0.385, 0.635, 0.27], [0.365, 0.115, 0.73], [0.6, 0.85, 0.7], [0.15, 0.9, 0.3], [0.5, 0.0, 0.0], [0.75, 0.25, 0.0], [0.885, 0.135, 0.27], [0.865, 0.615, 0.73], [0.1, 0.35, 0.7], [0.65, 0.4, 0.3], [0.5, 0.5, 0.0], [0.75, 0.75, 0.0], [0.885, 0.635, 0.27], [0.865, 0.115, 0.73], [0.1, 0.85, 0.7], [0.65, 0.9, 0.3]]}, "structure_after_relaxing": {"cell_angstrom": [[8.0772, 0.033, -0.344], [0.0337, 8.1904, 0.0674], [-4.3098, -4.0619, 6.4556]], "symbols": ["Ag", "Ag", "Ag", "Cu", "Al", "Sb", "Cu", "Cu", "Ag", "Ag", "Al", "Sb", "Cu", "Cu", "Ag", "Ag", "Sb", "Al", "Cu", "Cu", "Cu", "Ag", "Sb", "Sb"], "fractional_positions": [[-0.00021, -0.01262, -0.01791], [0.22992, 0.24403, -0.01545], [0.45966, 0.1868, 0.33784], [0.37939, 0.63052, 0.76011], [0.59735, 0.39055, 0.74997], [0.1747, 0.42626, 0.33306], [-0.00924, 0.49285, -0.01366], [0.25434, 0.75223, 0.0047], [0.45609, 0.64665, 0.33473], [0.37396, 0.11417, 0.72233], [0.58979, 0.86185, 0.7479], [0.16117, 0.87166, 0.28345], [0.48447, -0.00216, -0.0007], [0.76966, 0.26702, 0.01357], [0.89039, 0.13787, 0.26928], [0.77752, 0.57762, 0.65688], [0.09804, 0.37819, 0.70845], [0.65409, 0.37897, 0.25034], [0.49907, 0.49979, 0.00147], [0.76129, 0.74499, 1e-05], [0.88432, 0.62049, 0.24766], [0.75936, 0.09714, 0.67739], [0.09402, 0.81747, 0.67406], [0.66086, 0.87763, 0.27445]]}, "additives_sites": "One ordered arrangement, the lowest that the learned potential PET-MAD found on relaxing candidates. It also gave the starting volume.", "run_times": ["search of arrangements with the learned potential PET-MAD (24 atoms): 162 s on 16 vCPUs (AMD EPYC).", "r²SCAN relaxation of the cell, 2 runs (24 atoms): 1,129 to 1,665 s each on 16 vCPUs (AMD EPYC, Intel Xeon).", "r²SCAN bands in the DFT code (24 atoms): 212 s on 16 vCPUs (AMD EPYC)."]}